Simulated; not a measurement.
{"formula": "NaSbTeO6", "space_group": "P-31c", "property": "Bader charges", "method": {"name": "r²SCAN, with Bader's analysis of the density", "program": "our DFT code", "known_error": "In our tests on over 100 crystals, our DFT code's and VASP's mean charges of an element differed by 0.01 e in the median, and by about 0.3 e at most, in perchlorates, where our DFT code's match a calculation with all the electrons."}, "notes": ["A Bader charge is not an oxidation state: in a salt it's usually smaller, and in an alloy it also counts how the atoms share the space.", "Our own script averages the atoms' charges, and gives any maximum of the density on a bond between two like atoms of a non-metal or metalloid to those atoms.", "The values leave out spin–orbit coupling.", "The remaining notes are on the crystal's structure and ground state.", "The gap in r²SCAN is typically 20 to 30% too narrow, by our tests."], "values": {"mean_charges_e": {"Na": 0.91, "Sb": 3.04, "Te": 3.4, "O": -1.23}, "mean_basin_volumes_Å3": {"Na": 8.8, "Sb": 9.2, "Te": 8.7, "O": 15.7}}, "structure": {"cell": {"a": 5.219, "c": 10.25}, "sites": [["Na", "2b", 0, 0, 0], ["Sb", "2c", "1/3", "2/3", 0.25], ["Te", "2d", "2/3", "1/3", 0.25], ["O", "12i", 0.0085, 0.3787, 0.6443]], "relaxed_in": "r²SCAN", "starting_structure": "a calculated one from the Alexandria database"}, "ground_state": {"method": "r²SCAN", "program": "our DFT code", "energy_above_hull_meV_per_atom": 0, "magnetic_order": "none"}, "run_times": {"this_property": ["Our DFT code, r²SCAN single point with Bader charges (18 atoms, 196 k-points): 14 s on 4 vCPUs (AMD EPYC)."]}}